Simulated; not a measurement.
{"formula": "Ag", "space_group": "Fm-3m", "property": "relaxed structure and ground state", "method": {"name": "revPBE+D3", "program": "dft", "in_general": "The crystal is relaxed with density functional theory in a plane-wave PAW code, using revPBE+D3, with spin. That is revPBE, a GGA functional, with the D3(BJ) correction for dispersion forces. DFT starts from a learned potential's guess (PET-MAD or PET-OMat) where that lies near the starting structure, and from the starting structure too where the guess goes far. A few collinear magnetic orders are tried wherever a moment survives, and the relaxation keeps the starting symmetry unless such an order lowers it. All this is at 0 K, for perfectly ordered crystals, without zero-point energy, spin–orbit coupling or a Hubbard U."}, "values": {"volume_Å3_per_atom": 16.53, "density_g_per_cm3": 10.83, "formation_energy_eV_per_atom": 0.0, "band_gap_eV": 0.0, "magnetic_order": "none"}, "structure": {"cell": {"a": 4.044}, "sites": [["Ag", "4a", 0, 0, 0]], "relaxed_in": "revPBE+D3", "starting_structure": "a measured one from the Crystallography Open Database", "before_relaxation": {"space_group": "Fm-3m", "cell": {"a": 4.086}, "sites": [["Ag", "4a", 0, 0, 0]]}}, "measured": ["Measured at 293 K: a = 4.086 Å (Suh et al., Journal of Materials Science, 1988; COD 9013045). The relaxed volume is 3.0% smaller."], "notes_on_the_results": {"notes": ["Relaxed Ag: space group Fm-3m, 1 atom in the primitive cell, 16.53 Å³ per atom, 10.83 g/cm³", "Neighbours: Ag has 12 Ag at 2.86 Å [cuboctahedron].", "Formation energy: 0.000 eV per atom, from fcc Ag (space group Fm-3m).", "Magnetism: no moments. No lower state came from starting with parallel spins.", "Band gap (revPBE+D3): none, so it is a metal. The density of states at the Fermi level, averaged over about 0.1 eV, is 0.26 per eV per atom."]}, "run_times": {"this_calculation": ["revPBE+D3 single point, 3 runs (1 atom): from 1 s (8×8×8 k-mesh, spin-polarised) to 3 s (15×15×15 k-mesh, spin-polarised, light settings) on 4 vCPUs, summing to 5 s.", "revPBE+D3 relaxation, 2 runs (1 atom): 4 s (17×17×17 k-mesh, 6 steps) and 8 s (23×23×23 k-mesh, 4 steps) on 4 vCPUs.", "revPBE+D3 single point with band energies (1 atom, 14×14×14 k-mesh, bands at 376 k-points): 2 s on 4 vCPUs (AMD EPYC).", "s-dftd3, D3 dispersion energies at several volumes (1 atom): 1 s on 4 vCPUs (AMD EPYC).", "Together these used 80 vCPU-seconds."]}}